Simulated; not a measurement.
{"formula": "NaTl2PuI6", "space_group": "R3", "property": "effective masses", "method": {"name": "r²SCAN+rVV10 without spin–orbit coupling or phonons, as the bare bands' conductivity masses, averaged over each edge's carriers at 300 K", "program": "The DFT code and BoltzTraP2 26.3.1"}, "notes": ["A carrier's mass is the harmonic mean over directions.", "The distance to the next band is the least at one k-point, among the states within 0.1 eV of the edge.", "The masses are averaged over magnetic domains.", "A density-of-states mass is that of one band with both spins which would hold as many carriers.", "The moments are held in their order, which a real crystal may have lost at 300 K. Another order, even of nearly the same energy, can halve or double a heavy mass.", "Values are capped at 50 mₑ. A heavier mass is only rough, and the interpolation's noise can make it far too light.", "In reality an actinide's 5f bands are much changed by spin–orbit coupling and by correlation, which are left out, so the figures for any edge that is made of them are only a rough guide.", "Coordinates of k are in the reciprocal axes of the conventional cell.", "The remaining notes are on the crystal's structure and ground state.", "A partly filled 5f shell has several states in r²SCAN, and a calculation can end in one that is up to 0.1 eV per atom above the lowest, with another gap and another ranking of the magnetic orders.", "r²SCAN puts the filled 5f levels of plutonium too high and the empty ones too low, so the real gap may be much wider than r²SCAN's, as it was by 1.5 to 2 eV in our tests of three dioxides.", "With spin–orbit coupling a gap in r²SCAN+rVV10 is usually too narrow, so it needn't be nearer the real one than the gap without.", "r²SCAN+rVV10 can choose the wrong magnetic order, or give one to a crystal that really has none."], "caution": "Some of these results are doubtful; see the notes after them.", "structure": {"cell": {"a": 8.439, "c": 20.759}, "sites": [["Na", "3a", 0, 0, 0], ["Tl", "3a", 0, 0, 0.2083], ["Tl", "3a", 0, 0, 0.7162], ["Pu", "3a", 0, 0, 0.5045], ["I", "9b", 0.0172, 0.6174, 0.2601], ["I", "9b", 0.065, 0.3313, 0.091]], "relaxed_in": "r²SCAN+rVV10", "starting_structure": "a calculated one from the Alexandria database"}, "values": {"electron_mass_mₑ": 19, "electron_masses_by_direction_mₑ": {"in the ab plane": 24, "along c": 14}, "electron_density_of_states_mass_mₑ": 8.0, "effective_density_of_conduction_states_at_300_K_per_cm3": 5.7e+20, "conduction_bottom_at": "zone-boundary point k = (0.5, 0, 0.5)", "distance_to_the_next_conduction_band_of_its_spin_eV": 0.0, "distance_to_the_conduction_bottom_of_the_other_spin_eV": 1.69, "hole_mass_mₑ": "over 50", "hole_masses_by_direction_mₑ": {"in the ab plane": "over 50", "along c": "over 50"}, "hole_density_of_states_mass_mₑ": 19, "effective_density_of_valence_states_at_300_K_per_cm3": 2.1e+21, "valence_top_at": "Γ", "distance_to_the_next_valence_band_of_its_spin_eV": 0.15, "distance_to_the_valence_top_of_the_other_spin_eV": 0.69}, "ground_state": {"method": "r²SCAN+rVV10", "program": "dft", "energy_above_hull_meV_per_atom": 26, "magnetic_order": "ferromagnetic", "kind_of_order_is_decided_in_this_method": false}, "notes_on_the_results": {"notes": ["The valence band comes within 0.02 eV of its top at the zone-boundary point k = (0.5, 0, 0.5) too.", "Holes, whose edge lies at Γ: 4300 mₑ in the ab plane and 3000 along c, with a harmonic mean of 3800. Their band comes within 0.02 eV of that edge at the zone-boundary point k = (0.5, 0, 0.5), where the gap counts as direct. Their density-of-states mass, that of one band with both spins which would hold as many carriers as all their valleys do, is 19.0 mₑ. At the edge's own wavevector, the next band of its spin lies 0.17 eV lower. Among the states within 0.1 eV of the edge, that vertical distance falls to about 0.15 eV. The other spin's edge lies about 0.69 eV lower.", "HSE06 puts the valence top near k = (0.33, 0, 0.33), so the holes' masses may differ from these.", "The gap of these bands, 1.02 eV, is well under HSE06's, 2.74, so their edges may be other states than the real ones, or have other shapes.", "The remaining notes are on the crystal's structure and ground state.", "The ground state's moments on plutonium are the spins alone, without the orbital moments that spin–orbit coupling brings. The real moments on plutonium, and their order, may be quite different, or they may vanish.", "The magnetic order is undecided, since the lowest states are too close to rank with confidence.", "A distortion to a lower symmetry strains the crystal by up to 0.4%, which is averaged out in the structure that is given."], "on_the_method": {"known_error": "We have no test on magnets or on bands as narrow as its electrons' and holes', whose masses depend strongly on the functional, and whose real carriers often hop as small polarons."}}, "run_times": {"this_property": ["r²SCAN+rVV10 single point with band energies, 5 runs (10 atoms, 5×5×5 k-mesh, spin-polarised): from 12 min (bands at 1 k-point) to 22 min (bands at 320 k-points) on 16 vCPUs (Intel Xeon), summing to 85 min.", "BoltzTraP2, band interpolation and Boltzmann transport (10 atoms, 6 bands, 320 irreducible k-points): 6 s on 4 vCPUs (Intel Xeon).", "Together these used 23 vCPU-hours."]}}